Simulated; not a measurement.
{"formula": "ScAu5", "space_group": "Cmmm", "property": "orbital make-up of the electronic states", "method": {"name": "r²SCAN, with Löwdin's projections of the states", "program": "our DFT code", "known_error": "In our tests on 61 crystals, our DFT code and VASP agreed within 0.05 eV on a centre and 1 point on a share nine times in ten, but another choice of orbitals often changes a share by 10 to 60% of itself, and typically moves a centre by 0.1 eV, or by 0.3 for an early metal's d and 0.7 for a metal's p."}, "notes": ["Our DFT code projects the states on free atoms' orbitals, made orthogonal by Löwdin's method, and our own script averages over energy, so counts and shares are approximate.", "A shell's centre is the mean energy of the middle 80% of its filled states, over all its element's atoms, and its marks are the means around their 10% and 90% points. Its count includes its share of the bonds, so a formally empty shell has one too.", "Energies are from the Fermi level, and states are counted down to −12 eV, or −17 for Sc 3d. A shell may have gaps between its marks, so its centre is a mean and needn't be a level. Weight in a distant band can pull a mark far out, and the centre too.", "Densities of states are of both spins, and are converged to about 5%, except beside narrow peaks and in dips. Those at the Fermi level are averaged over about 0.1 eV, so beside a steep edge they take in its tail.", "The d shell of Sc is wide enough to take in part of the neighbours' states, so its weight in the filled states and at the Fermi level can be too high.", "These states are calculated without spin–orbit coupling, which would split Au 5d."], "caution": "Some of these results are doubtful; see the notes after them.", "structure": {"cell": {"a": 4.257, "b": 12.351, "c": 4.08}, "sites": [["Sc", "2a", 0, 0, 0], ["Au", "2c", 0.5, 0, 0.5], ["Au", "4i", 0, 0.3374, 0], ["Au", "4j", 0, 0.1649, 0.5]], "relaxed_in": "r²SCAN", "starting_structure": "a calculated one from the Alexandria database"}, "values": {"filled_shells": {"Sc 3d": {"electrons_per_atom": 1.8, "centre_eV": -3.19, "lower_mark_eV": -6.5, "upper_mark_eV": -0.3}, "Au 5d": {"electrons_per_atom": 9.7, "centre_eV": -4.67, "lower_mark_eV": -6.5, "upper_mark_eV": -2.8}}, "states_at_the_fermi_level_per_eV_per_atom": 0.35, "mean_states_per_eV_per_atom_in_ranges_from_the_fermi_level": {"−1.5 to 0 eV": 0.33, "−0.3 to 0 eV": 0.4, "0 to 0.3 eV": 0.36, "0 to 1.5 eV": 0.54}, "shares_at_the_fermi_level_percent": {"Sc 3d": 32, "Au 5d": 21, "the rest": 48}, "states_at_the_fermi_level_per_eV_per_atom_of_its_element": {"Sc 3d": 0.67, "Au 5d": 0.086}}, "ground_state": {"method": "r²SCAN", "program": "our DFT code", "energy_above_hull_meV_per_atom": 71, "magnetic_order": "none"}, "notes_on_the_results": {"notes": ["Within 1.5 eV of the Fermi level the density of states, per eV and atom and averaged over about 0.1 eV, is highest (0.73) at +1.45 eV. Within 1.5 eV of the Fermi level it is lowest (0.22) at −1.00 eV.", "The rest of the states lies in shells that aren't named, such as most elements' outer s, or in no orbital, as between the atoms. At the Fermi level it is so large that the named shells are a poor description. Most metals' empty p shells aren't projected on, so their neighbours' counts and shares take in part of that weight.", "The remaining notes are on the crystal's structure and ground state.", "Another structure of this formula, one from Alexandria in space group C2/m, lies 7 meV per atom below the crystal."]}, "run_times": {"this_property": ["Our DFT code, r²SCAN single point with density of states (6 atoms, 9×9×9 k-mesh, 16×16×16 k-mesh for the density of states): 24 s on 16 vCPUs (Intel Xeon)."]}}